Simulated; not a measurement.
{"formula": "La2RhBi4", "space_group": "P-4m2", "property": "Bader charges", "method": {"name": "r²SCAN+rVV10, with Bader's analysis of the density", "program": "our DFT code", "known_error": "In our tests on over 100 crystals, our DFT code's and VASP's mean charges of an element differed by 0.01 e in the median, and by about 0.3 e at most, in perchlorates, where our DFT code's match a calculation with all the electrons."}, "notes": ["Sites are numbered by element in the order of the structure's list, and are given only where an element's atoms differ by 0.05 e or more.", "A Bader charge is not an oxidation state: in a salt it's usually smaller, and in an alloy it also counts how the atoms share the space.", "Our own script averages the atoms' charges, and gives any maximum of the density on a bond between two like atoms of a non-metal or metalloid to those atoms.", "Electrons between the atoms, as in an electride, count as an atom's unless the density has a maximum there.", "The values leave out spin–orbit coupling."], "structure": {"cell": {"a": 4.63, "c": 9.824}, "sites": [["La", "2g", 0, 0.5, 0.2291], ["Rh", "1a", 0, 0, 0], ["Bi", "1c", 0.5, 0.5, 0.5], ["Bi", "1d", 0, 0, 0.5], ["Bi", "2g", 0, 0.5, 0.8638]], "relaxed_in": "r²SCAN+rVV10", "starting_structure": "a calculated one, made by putting other elements into a structure from the Materials Project or the Crystallography Open Database and relaxing it with the learned potential PET-OMat"}, "values": {"mean_charges_e": {"La": 1.5, "Rh": -0.9, "Bi": -0.52}, "charges_of_unlike_sites_e": {"Bi1": -0.56, "Bi2": -0.5, "Bi3": -0.52}, "mean_basin_volumes_Å3": {"La": 23.7, "Rh": 22.1, "Bi": 35.3}}, "ground_state": {"method": "r²SCAN+rVV10", "program": "our DFT code", "energy_above_hull_meV_per_atom": 80, "magnetic_order": "none"}, "run_times": {"this_property": ["Our DFT code, r²SCAN+rVV10 single point with Bader charges (7 atoms, 432 k-points): 36 s on 4 vCPUs (AMD EPYC)."]}}